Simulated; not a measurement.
{"formula": "Cs2HgO2", "space_group": "I4/mmm", "property": "electronic permittivity and Born charges", "method": {"name": "HSE06 perturbation theory, with the ions held, on the structure from r²SCAN+rVV10", "program": "dft", "known_error": "In our tests of HSE06 on 19 crystals without moments, the electronic permittivity was typically 2% from the measured one, and at worst 35% too low."}, "notes": ["The indices and the reflectance, at normal incidence, hold well below the gap and above the vibrations, and the polarisability is by Clausius and Mossotti's relation. A single permittivity is a mean over directions, and the single index and the reflectance follow from the mean electronic permittivity. The principal indices are listed lowest first, and the birefringence is their spread.", "Tensors have x along a and y in the plane of a and b, and a Born tensor is that of the atom at its site's listed position, with a row for each direction of the field.", "The structure's stability wasn't tested in HSE06.", "The values leave out spin–orbit coupling.", "The remaining notes are on the crystal's structure and ground state.", "The gap in r²SCAN+rVV10 is typically 20 to 30% too narrow, by our tests."], "values": {"electronic_permittivity": 3.05, "refractive_index": 1.75, "principal_refractive_indices": [1.671, 1.671, 1.89], "birefringence": 0.219, "reflectance_below_the_gap": 0.074, "electronic_polarisability_Å3_per_formula_unit": 13.3, "electronic_permittivity_tensor": [[2.79, 0, 0], [0, 2.79, 0], [0, 0, 3.57]], "born_charges_e": [{"site": "Cs", "mean": 1.36, "tensor": [[1.37, 0, 0], [0, 1.37, 0], [0, 0, 1.34]]}, {"site": "Hg", "mean": 0.92, "tensor": [[0.05, 0, 0], [0, 0.05, 0], [0, 0, 2.66]]}, {"site": "O", "mean": -1.82, "tensor": [[-1.4, 0, 0], [0, -1.4, 0], [0, 0, -2.67]]}]}, "structure": {"cell": {"a": 4.347, "c": 14.501}, "sites": [["Cs", "4e", 0, 0, 0.3355], ["Hg", "2a", 0, 0, 0], ["O", "4e", 0, 0, 0.1354]], "relaxed_in": "r²SCAN+rVV10", "starting_structure": "a measured one from the Crystallography Open Database"}, "ground_state": {"method": "r²SCAN+rVV10", "program": "dft", "energy_above_hull_meV_per_atom": 0, "magnetic_order": "none"}, "run_times": {"this_property": ["HSE06 single point (5 atoms, 32 k-points): 9 s on 16 vCPUs (AMD EPYC).", "HSE06 DFPT permittivity and Born charges with their ground state (5 atoms, 32 k-points, further k-points of its own for the field's response): 29 s on 16 vCPUs (AMD EPYC).", "Together these used 10 vCPU-minutes."]}}